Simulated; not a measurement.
{"formula": "Fe2NiIr6", "space_group": "P4_2/mnm", "property": "magnetic ground state among collinear orders", "method": {"name": "r²SCAN", "program": "dft", "known_error": "On metals of V to Ni other than oxides and halides in our tests, it told rightly whether a magnet has a net moment or is an antiferromagnet in 82 of 96, made strong magnets' net moments 14% too large on average, and gave moments to 13 of 22 that have no magnetic order. Its competing phases and elements may have used any of our builds. Put on one zero, their energies agreed within 0.13 meV per atom in nine of ten, but about one magnetic run in fifty ended in another state."}, "notes": ["The moments are spins alone, and a site's is that within a sphere whose radius is about 0.4 of its atom's shortest bond.", "A label such as Ir1 counts that element's sites, in the structure's order.", "The values with spin–orbit coupling rest on a further run, with no atom moved and the spins started along c. All the others leave it out.", "r²SCAN puts the magnetic metals Cr, Fe and Co too low in energy beside many of their compounds, so one that has been made can seem unstable, most of all where that element is among its competing phases.", "Plain r²SCAN's moments in the antiferromagnetic metals that we tested were about right where the measured ones are large, but 1 to 2 μB too high where those are about 2 μB or less. Plain r²SCAN also gives moments, small or large, to many metals that have no magnetic order."], "caution": "Some of these results are doubtful; see the notes after them.", "structure": {"cell": {"a": 7.946, "c": 3.827}, "sites": [["Fe", "4f", 0.33, 0.33, 0], ["Ni", "2a", 0, 0, 0], ["Ir", "4g", 0.3399, 0.6601, 0], ["Ir", "8i", 0.0062, 0.6697, 0]], "relaxed_in": "r²SCAN", "starting_structure": "a calculated one from the Alexandria database"}, "values": {"magnetic_order": "antiferromagnetic", "kind_of_order_is_decided_in_this_method": true, "net_moment_μB_per_formula_unit": 0.0, "site_moments_μB": {"Fe": [3.09, -3.09], "Ni": [0.72, -0.72], "Ir1": [0.06, -0.06], "Ir2": [0.1, -0.1]}, "with_spin_orbit": {"sizes_of_spin_moments_μB": {"Fe": 3.08, "Ni": 0.7}}, "without_it_on_the_same_k_points": {"sizes_of_spin_moments_μB": {"Fe": 3.1, "Ni": 0.71}}, "list_of_orders": [{"order": "the ground state's order (spins opposed in none of the Fe–Fe pairs at 3.83 Å and all at 4.58 Å)", "energy_meV_per_magnetic_atom": -47}, {"order": "spins opposed in 2/3 of the Fe–Fe pairs at 3.83 Å and half at 4.58 Å", "energy_meV_per_magnetic_atom": -35}, {"order": "spins opposed in 1/6 of the Fe–Fe pairs at 3.83 Å and half at 4.58 Å", "energy_meV_per_magnetic_atom": -31}, {"order": "spins opposed in none of the Fe–Fe pairs at 3.83 Å and half at 4.58 Å", "energy_meV_per_magnetic_atom": -29}, {"order": "spins opposed in all of the Fe–Fe pairs at 3.83 Å and half at 4.58 Å", "energy_meV_per_magnetic_atom": -3.4}, {"order": "parallel spins on Fe with Ni opposed", "energy_meV_per_magnetic_atom": 0}]}, "ground_state": {"method": "r²SCAN", "program": "dft", "energy_above_hull_meV_per_atom": 50}, "notes_on_the_results": {"notes": ["By their coarse meshes of k-points, the list's energies can be several meV off.", "Spins are parallel out to 2.70 Å, and opposed in all of the Fe–Ni pairs at 3.71 Å and in none of the Fe–Fe pairs at 3.83 Å. The spins form (100) layers 1.4 Å apart, three up and three down.", "This is the lowest state found from 14 collinear starts. The list's distances and energies, per Fe or Ni atom, are from rougher runs with fewer k-points, on the structure relaxed from parallel spins. With the two compared states relaxed and with the full k-points, this state lies 53 meV per Fe or Ni atom below the state whose large Fe spins are parallel. The list leaves out further states, from −27 up."]}}